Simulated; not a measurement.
{"formula": "BaLaAgSe2S", "space_group": "Cmcm", "property": "lattice thermal conductivity", "of": {"temperature_K": 300}, "method": {"name": "the phonons' Boltzmann equation with three-phonon, four-phonon and isotope scattering, and wave-like tunnelling between branches, on forces from r²SCAN+rVV10", "program": "The DFT code, phono3py 4.13 and FourPhonon 1.3, with our own scripts for the force constants", "known_error": "In our test of r²SCAN near 300 K on 44 crystals that are bonded in three dimensions, it lay typically 13% above single crystals' measured values and 50% above polycrystals', and one in ten was off by a factor of 2."}, "notes": ["Se and S are ordered here on sites with like surroundings, over which a real sample may mix them at random. The conductivity is the ordered model's. Scattering by disorder is left out, so the disordered alloy's may be several times lower, above all where it mixes unlike masses.", "The conductivity is a mean over directions, for the perfect lattice as it is at 0 K, whether or not that survives to this temperature.", "The force constants were fitted to the forces in 118 randomly displaced supercells, with Born charges found by perturbation theory with r²SCAN.", "The strongest bonds set the cubic forces' share, which says little of a loosely held atom.", "The carriers' medians are weighted by the heat that each mode carries, and that of the free path needn't be the product of the other two. These medians follow whichever modes still carry the heat, so more scattering can raise them.", "Branches are counted from the lowest at each wavevector.", "The phonons' mesh has 750 wavevectors, and a listed mode's share of the heat is that of all its equivalent wavevectors together. The modes nearest Γ also stand for the longer waves that the mesh misses, so their shares, and those of the lowest frequencies, depend on the mesh.", "Tunnelling between branches is in the conductivity, and is left out of the shares of the heat and of the medians.", "Wavevectors q are in the reciprocal axes of the conventional cell. After ≡ comes the shortest equivalent one.", "The remaining notes are on the crystal's structure and ground state.", "r²SCAN+rVV10 puts Cu's and Ag's filled d levels too high, so such a compound's gap is typically 0.6 to 1.1 eV too narrow, and can close."], "structure": {"cell": {"a": 4.343, "b": 14.02, "c": 10.804}, "sites": [["Ag", "4c", 0, 0.4732, 0.25], ["Ba", "4c", 0, 0.7399, 0.25], ["La", "4a", 0, 0, 0], ["Se", "8f", 0, 0.3567, 0.0588], ["S", "4c", 0, 0.0755, 0.25]], "relaxed_in": "r²SCAN+rVV10", "starting_structure": "a calculated one from the Open Quantum Materials Database"}, "values": {"conductivity_W_per_m_K": 2.0, "conductivity_by_axis_W_per_m_K": {"a": 2.7, "b": 1.4, "c": 1.9}, "isotopically_pure_conductivity_W_per_m_K": 2.0, "conductivity_in_100_nm_grains_W_per_m_K": 1.4, "conductivity_by_axis_within_one_100_nm_grain_W_per_m_K": {"a": 2.0, "b": 0.9, "c": 1.5}, "frequency_below_which_heat_is_carried_in_100_nm_grains_cm-1": {"50%": 48, "90%": 117}, "percent_of_heat_by_the_lowest_three_branches_in_100_nm_grains": 53, "lattice_thermal_diffusivity_mm2_per_s": 1.4, "isochoric_heat_capacity_MJ_per_m3_K": 1.46, "heat_carriers": {"median_free_path_nm": 22, "median_speed_km_per_s": 1.8, "median_lifetime_ps": 13, "percent_of_heat_capacity_that_carries_half_the_heat": 1.3}, "frequency_below_which_heat_is_carried_cm-1": {"50%": 39, "90%": 106}, "percent_of_heat_by_frequency_cm-1": {"0 to 20": 16, "20 to 40": 34, "40 to 60": 24, "60 to 80": 8, "80 to 100": 6, "100 to 120": 5, "120 to 140": 2, "over 140": 5}, "percent_of_heat_by_branch": {"1": 21, "2": 18, "3": 25, "4": 6, "5": 5, "6": 2, "7 to 36": 23}, "modes_that_carry_the_most_heat": [{"branch": 3, "at": "q = (1/15, 0, 0)", "equivalent_wavevectors": 2, "frequency_cm-1": 21, "speed_km_per_s": 4.0, "lifetime_ps": 76, "percent_of_heat": 3.6}, {"branch": 3, "at": "q = (0, 1/5, 0)", "equivalent_wavevectors": 2, "frequency_cm-1": 16, "speed_km_per_s": 3.4, "lifetime_ps": 100, "percent_of_heat": 3.2}, {"branch": 1, "at": "q = (1/15, 1/5, 0)", "equivalent_wavevectors": 4, "frequency_cm-1": 14, "speed_km_per_s": 1.9, "lifetime_ps": 150, "percent_of_heat": 3.0}, {"branch": 3, "at": "q = (0, 0, 1/5)", "equivalent_wavevectors": 2, "frequency_cm-1": 24, "speed_km_per_s": 3.6, "lifetime_ps": 41, "percent_of_heat": 2.1}, {"branch": 3, "at": "q = (1/15, 0, 1/5)", "equivalent_wavevectors": 4, "frequency_cm-1": 31, "speed_km_per_s": 3.6, "lifetime_ps": 24, "percent_of_heat": 1.9}, {"branch": 3, "at": "q = (1/15, 1/5, 1/5)", "equivalent_wavevectors": 8, "frequency_cm-1": 35, "speed_km_per_s": 3.4, "lifetime_ps": 15, "percent_of_heat": 1.8}, {"branch": 3, "at": "q = (0, 1/5, 1/5)", "equivalent_wavevectors": 4, "frequency_cm-1": 28, "speed_km_per_s": 3.4, "lifetime_ps": 22, "percent_of_heat": 1.5}, {"branch": 3, "at": "q = (1/15, 1/5, 0)", "equivalent_wavevectors": 4, "frequency_cm-1": 28, "speed_km_per_s": 3.8, "lifetime_ps": 18, "percent_of_heat": 1.4}], "heat_capacity_weighted_anharmonic_linewidth_percent_of_frequency": 2.0, "cubic_forces_at_classical_thermal_displacements_percent_of_harmonic": 21, "four_phonon_percent_of_heat_carrying_phonons_scattering": 11, "tunnelling_percent_of_conductivity": 5}, "ground_state": {"method": "r²SCAN+rVV10", "program": "dft", "energy_above_hull_meV_per_atom": 0, "magnetic_order": "none"}, "notes_on_the_results": {"notes": ["The conductivity would be 12% higher without four-phonon scattering, and 1% lower in the relaxation-time approximation.", "Our own correction for the longest sound waves, which phono3py's mesh samples poorly, gives 11% of the conductivity.", "The grains' walls are taken to scatter every phonon. The conductivity in grains includes 0.10 W/(m K) of tunnelling, which was calculated again with the walls' scattering added to the modes' widths. The values by axis within one grain include tunnelling.", "Tunnelling isn't calculated again for the mean values without four-phonon scattering and with one isotope of each element, but is held at 0.10 W/(m K).", "By the fitted force constants, the lowest optical mode at Γ is 54 cm⁻¹, with 32% of its kinetic energy on La, 30% on Se and 27% on Ba; and the lowest mode of the waves that double the cell, at the zone-boundary point q = (1, 0, 0) ≡ (0, 1, 0), is 29 cm⁻¹, with 35% of its kinetic energy on Ba, 32% on Se and 26% on La. Under 40 cm⁻¹ the fit can be off by tens of cm⁻¹, and can hide a weak instability. A mode can be low because its atoms are heavy, so these shares needn't show which atom is held most loosely.", "A separate calculation of its harmonic spectrum, by frozen waves, found no imaginary mode at its own wavevectors."]}, "run_times": {"this_property": ["Drawing of randomly displaced supercells: 2 s on 4 vCPUs (AMD EPYC).", "r²SCAN+rVV10 single point, 122 runs: from 11 s (48 atoms, 4 k-points) to 93 s (60 atoms, 24 k-points) on 16 vCPUs (AMD EPYC), summing to 48 min.", "r²SCAN DFPT permittivity and Born charges with their ground state (12 atoms, 48 k-points, further k-points of its own for the field's response): 38 s on 16 vCPUs (AMD EPYC).", "phono3py and FourPhonon, phonon Boltzmann transport with three-phonon scattering and randomly sampled four-phonon processes, after a fit of force constants to given forces (12 atoms, 750 three-phonon q-points): 4.5 min on 16 vCPUs (AMD EPYC).", "Together these used 14 vCPU-hours."]}}